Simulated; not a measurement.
{"series": "Hf0.5Zr0.5O2 with 2 X on cation sites, 2 Ga on cation sites and 2 anion vacancies, in a cell of 32 formula units, stress-free", "what_changes": "the element X", "about": "These values are gathered from the members' own records, and the series may have further members that aren't given here. A pair of members is compared in the methods that have both. The methods disagree on it if two put it in opposite orders, each by more than any stated margin, and it's otherwise too close to tell if one is within that margin. Signs are counted likewise. A percentage is null where the mean size is within the margin. Agreement between methods doesn't show that they're right.", "quantities": [{"quantity": "the monoclinic (P2₁/c) phase's energy over the polar phase's, in meV per formula unit"}, {"quantity": "the tetragonal (P4₂/nmc) phase's energy over the polar phase's, in meV per formula unit"}, {"quantity": "the polar phase's gap, in eV", "methods_and_checks": ["DFT, from structures that the learned potential PET-MAD proposed. Each semilocal functional has its own relaxations, and any other method is a single point on those of r²SCAN+rVV10. The gap counts a defect's level. The nearest checks against measurements follow. The HSE06 gap, against a film of Hf0.5Zr0.5O2: 6% too high on 1 value (mark 10%). This met our marks."], "agreement": {"margin": 0.03, "all methods": {"on_each_pair's_order": {"agree": 6, "disagree": 0}}, "r²SCAN against r²SCAN+rVV10": {"on_each_pair's_order": {"agree": 6, "disagree": 0}, "mean_difference": 0.0425, "mean_absolute_difference_as_percent_of_the_mean_size": 1.0}, "PBEsol against r²SCAN+rVV10": {"on_each_pair's_order": {"agree": 6, "disagree": 0}, "mean_difference": -0.48, "mean_absolute_difference_as_percent_of_the_mean_size": 11.7}, "LDA against r²SCAN+rVV10": {"on_each_pair's_order": {"agree": 6, "disagree": 0}, "mean_difference": -0.482, "mean_absolute_difference_as_percent_of_the_mean_size": 11.7}, "HSE06 against r²SCAN+rVV10": {"on_each_pair's_order": {"agree": 6, "disagree": 0}, "mean_difference": 1.11, "mean_absolute_difference_as_percent_of_the_mean_size": 27.0}}}, {"quantity": "the barrier to uniform reversal across the cation planes, in meV per formula unit"}, {"quantity": "the barrier on the lowest free path found, in meV per formula unit"}, {"quantity": "the polarisation that reverses across the cation planes, in μC/cm²", "methods_and_checks": ["DFT, from structures that the learned potential PET-MAD proposed. Each semilocal functional has its own relaxations, and any other method is a single point on those of r²SCAN+rVV10. The nearest checks against measurements follow, for r²SCAN+rVV10. The polarisation by the tetragonal route, against spontaneous ones inferred from Y-doped HfO2 films: 12% off on 3 values (mark 20%). This met our marks. That polarisation, against √3 times the remanent one of (111) HfO2 films with Ce, Y or Zr: 2.1 times as large on 5 values (mark 20%); the changes are 46% off; 2 of 2 go the right way. This missed our marks. A remanent value counts only the part of a film that is polar and switches."]}]}